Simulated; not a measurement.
{"formula": "InVSe2", "space_group": "P-6m2", "property": "magnetic moments under pressure", "method": {"name": "r²SCAN, from cells of slightly less and more volume with the shape and atoms relaxed, at 0 K", "program": "dft", "known_error": "In our tests of r²SCAN on three strongly magnetic metals, the net moment's fall with pressure was within 12% of the measured one in two of them, but three times too small in YFe₂, and in 29 crystals whose d ln m/d ln V was 1 or more, another meta-GGA found no magnetic order in half, and typically differed by a factor of two in the rest."}, "notes": ["The remaining notes are on the crystal's structure and ground state.", "Without a U, r²SCAN can turn an insulating sulfide or selenide with moments into a metal, as r²SCAN did GaV₄S₈ in our tests, though most such metals had no gap in HSE06 either.", "r²SCAN can give a metal moments that are too large, or that the real one lacks, and can choose the wrong order."], "caution": "The crystal's structure or ground state is in some doubt; see the notes after the results.", "structure": {"cell": {"a": 3.375, "c": 9.164}, "sites": [["In", "1a", 0, 0, 0], ["V", "1d", "1/3", "2/3", 0.5], ["Se", "2g", 0, 0, 0.3305]], "relaxed_in": "r²SCAN", "starting_structure": "a calculated one, made by putting other elements into a structure from the Materials Project or the Crystallography Open Database and relaxing it with the learned potential PET-OMat"}, "values": {"log_moment_slope_with_log_volume": 2.51, "hydrostatic_bulk_modulus_GPa": 42.5}, "ground_state": {"method": "r²SCAN", "program": "dft", "energy_above_hull_meV_per_atom": 180, "magnetic_order": "antiferromagnetic"}, "notes_on_the_results": {"notes": ["With 2% less and more volume (steps of 0.02 in ln V), and the shape and atoms relaxed, in the same magnetic order, the pressure changes by +0.88 and −0.82 GPa, which is a bulk modulus of 42.5 GPa. Each 1% of volume changes a by 0.33% and c by 0.34%.", "The integral of the spin density's size, which is 0.39 μB per atom, changes by −5.35% when squeezed and by +4.71% when stretched, so d ln m/d ln V is 2.51.", "The remaining notes are on the crystal's structure and ground state.", "In its magnetic order, a distortion strains the crystal by up to 0.4% and shifts atoms by up to 0.03 Å, which is averaged out in the structure that is given."]}, "run_times": {"this_property": ["r²SCAN relaxation in a fixed cell, 7 runs (16 atoms, 240 k-points, spin-polarised): from 59 s (3 steps) to 4.4 min (5 steps) on 16 vCPUs, summing to 19 min."]}}